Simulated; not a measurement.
{"step": "Cu(iPr-amd)* → Cu(CH3CH(CH2)NC(CH3)NCH(CH3)CH3)* + H*", "covered_by": "Cu*, 40 in the cell, or 21.9 a nm²", "abbreviations": {"iPr-amd": "N,N'-diisopropylacetamidinate, C8H17N2"}, "face": "θ-CuAl₂(001)", "about": "Part of a network of reactions for the thermal atomic layer deposition of CuAl2 on itself. The slab was cut from the crystal at rev-vdW-DF2's lattice (a = 6.044, c = 4.870 Å), and is 7.1 Å thick, with its lowest 55% of atoms held and Al outermost. In rev-vdW-DF2 it had the lowest surface energy of 29 endings of 9 low-index faces that aren't polar, each in its smallest cell, at chemical potentials midway between those of the film's equilibria with its two neighbouring solids. In rev-vdW-DF2's tests of this slab with Cl, CO and an adatom, a finer k-mesh than the energies' moved an energy of adsorption by up to 0.07 eV (5.8%), a wider cell (where the site was the same) by 0.02 eV (1.8%), and more held layers by 0.10 eV (8.0%), where the percentages are of those energies' mean size. The film is taken to be this form of the crystal, though it may grow in another, or be amorphous.", "method": "Plane-wave PAW DFT in our DFT code. rev-vdW-DF2 made the structures and vibrations, from starts that learned potentials proposed, and r²SCAN+rVV10, optB88-vdW and RPBE are single points on those structures. optB88-vdW is close kin to rev-vdW-DF2, so their agreement shows little. RPBE has no dispersion, so it binds large fragments too weakly, to the slab and to each other. A star marks what is adsorbed. Energies are electronic, with no zero-point energy unless they say so. PET-MAD ran with D3 dispersion. The slab is Al80Cu30, with its lowest 60 atoms held, in a cell of 1.83 nm² by 27.5 Å, with a dipole correction. Its k-mesh is 2×2 shifted for structures and 3×3 for energies, which are extrapolated from a Gaussian smearing of 0.2 eV. Each energy had a search for lower electronic states. rev-vdW-DF2's also tested for a magnet, and the other methods have spin only where it found one. In a bond or a structure the slab's atoms are marked (s) and the layer's (l), and z is from the slab's highest atom under the layer alone. Atoms count as bonded within 1.22 times the sum of their covalent radii plus 0.1 Å, and hollows of different stacking aren't told apart. Wavenumbers are with the slab held still, so by the reduced mass the stretch of a bond to one of its atoms is too low, by up to about half where that atom is much the lighter. The layer is held still too, so the stretch of a heavy atom's bond to one of its light atoms can be several times too low. The layer serves as the surface. Its atoms stay near their places in the lowest arrangement found in which all touch the slab, and none of the slab's moves by over about 1.8 Å. Each energy is taken against that layer alone. Whatever the equation names is added to the whole layer. Whether such a layer would form, or last at a process's temperature, isn't tested here. Each reactant and product is at its lowest found, in a cell of its own with the whole layer. But Cu(iPr-amd)* was sought by landing the free molecule, so a lower form may lie behind a barrier. A path may pass through such a form, and the values still count from the given one.", "the_layer_alone_in_rev-vdW-DF2": {"copies_by_their_bonds": {"Cu to 1 Al": 15, "Cu to 4 Al": 12, "Cu to 6 Al and 2 Cu": 3, "Cu to 2 Al": 3, "Cu to 3 Al and 1 Cu": 2, "Cu to 3 Al": 2, "Cu to 7 Al and 2 Cu": 1, "Cu to 6 Al and 1 Cu": 1, "Cu to 6 Al": 1}, "contacts_of_bonding_length_between_copies": {"Cu–Cu": 100}, "it_rebuilds_the_face": "It moves atoms of the slab by up to about 1.6 Å."}, "search": "The learned potential PET-MAD began 18 scans and 40 guesses with the bonds half made, and refined the lowest. DFT tried 3 of its lowest paths, and a lower one may exist. Moves between sites are taken to be faster than the step.", "known_errors": ["Against 15 barriers of small molecules on Ru, Rh, Ir and NiAl, derived from measurements (three are those of functionals that match molecular beams, one of them RPBE), the mean absolute error was 0.41 eV (46% of the mean size) in rev-vdW-DF2, 0.50 (55%) in r²SCAN+rVV10, 0.35 (39%) in optB88-vdW and 0.16 (18%) in RPBE. On average rev-vdW-DF2 put the 7 from the gas 0.56 eV (77%) too low, the 5 splittings on the surface 0.29 eV (31%) too low and the 3 recombinations 0.28 eV (22%) too high. In rev-vdW-DF2, 29 differences between them of over 0.2 eV (0.87 on average) were 58% off, and 86% had the right sign. So rev-vdW-DF2 missed our pass mark (0.2 eV and 25%, with differences under 50% off and 85% right in sign). RPBE met it. Trends between faces are barely tested. No measured case had a halogen, a precursor or a large ligand, or was on Mo or a silicide.", "In all 26 whole reactions that were checked against tabulated enthalpies (of metal halides, carbonyls and RuO₄), all four methods put the way from the gaseous precursor to the film too far uphill, by a mean 1.6 to 1.9 eV a molecule (47% to 57% of the mean size). Their spread doesn't show this error, and how it's shared among the steps is unknown.", "That check is of clean faces. Among spectators only two values were checked, water's binding among O on Ru and CO's barrier to burning among O on Rh (with 0.44 of a layer, against the measured 0.5), and the mean absolute error was 0.18 eV (20% of the mean size) in rev-vdW-DF2, 0.33 (37%) in r²SCAN+rVV10, 0.18 (21%) in optB88-vdW and 0.27 (30%) in RPBE. These are too few for a pass.", "A lower arrangement may exist. A fragment that is no step's reactant has seldom had such a start.", "Of 161 random states and tops on covered faces, a search twice as long from another seed found one lower by over 0.1 eV for 29 (18%), by 1.12 eV at most, and only a higher one for 25. It found one for 1 of the 2 that had none.", "In 14 random cases with no spin in the narrower cells, VASP's r²SCAN+rVV10 gave the saddles' heights over their two ends within 0.008 eV of this program's on average (1.0% of their mean size), and 0.04 eV at worst."], "outcome": "The top is a saddle that was converged on DFT's forces, with a negative curvature along its mode. DFT relaxations from its two sides gave the structures before and after it. Those could stop at 0.05 eV/Å, so either may be a shelf and no true minimum.", "top_above_the_reactants_eV": {"covered": {"rev-vdW-DF2": 1.27, "r²SCAN+rVV10": 1.1, "optB88-vdW": 1.41, "RPBE": 1.7, "range": "0.60 eV, 44% of their mean size (0.31 eV without RPBE)"}, "clean": {"rev-vdW-DF2": 1.45, "r²SCAN+rVV10": 1.47, "optB88-vdW": 1.51, "RPBE": 1.59}}, "top_above_the_free_molecule_eV": {"covered": {"rev-vdW-DF2": -3.16, "r²SCAN+rVV10": -4.14, "optB88-vdW": -3.12, "RPBE": -0.78, "range": "3.36 eV, 120% of their mean size (1.02 eV without RPBE)", "signs": "agree"}, "clean": {"rev-vdW-DF2": -2.87, "r²SCAN+rVV10": -3.21, "optB88-vdW": -2.92, "RPBE": -1.28}}, "rise_of_the_top_from_the_clean_face_eV": {"rev-vdW-DF2": -0.3, "r²SCAN+rVV10": -0.93, "optB88-vdW": -0.2, "RPBE": 0.5, "range": "1.43 eV, 296% of their mean size (0.73 eV without RPBE)", "signs": "differ, but only by RPBE's"}, "rates": {"about": "By transition-state theory, at kT/h over the highest in free energy of the top and the two sides, with no tunnelling, diffusion or count of equivalent paths. Where two fragments meet, a constant is per site, and is to be multiplied by both coverages. The adsorbate's atoms vibrate harmonically on a rigid slab, with imaginary modes and those under 50 cm⁻¹ raised to that, which understates the entropy of what is loosely bound. They leave out the layer's own vibrations and the entropy of its arrangements. The products apart have no energy here, so no rise to them is counted.", "°C": [200, 300, 400], "forward": {"rev-vdW-DF2_zero_point_change_to_the_top_eV": -0.2, "rev-vdW-DF2_prefactor_over_the_top_at_300_°C_per_s": "9.7e+11", "log10_rate_constant_per_s": {"rev-vdW-DF2": [0.6, 2.6, 4.0], "r²SCAN+rVV10": [2.3, 4.1, 5.3], "optB88-vdW": [-1.0, 1.3, 3.0], "RPBE": [-4.0, -1.2, 0.8], "range": [6.3, 5.3, 4.5], "range_without_RPBE": [3.3, 2.8, 2.3]}}, "from_the_gas": {"about": "Of an ideal gas that is trapped at every collision, and then either leaves or takes this step, on 15 sites a nm².", "collisions_per_site_and_s_at_10_Pa": [5600.0, 5100.0, 4700.0], "log10_chance_per_collision": {"rev-vdW-DF2": [0.0, 0.0, 0.0], "r²SCAN+rVV10": [0.0, 0.0, 0.0], "optB88-vdW": [0.0, 0.0, 0.0], "RPBE": [0.0, -0.1, -0.7], "range": [0.0, 0.1, 0.7], "range_without_RPBE": [0.0, 0.0, 0.0]}}}, "in_rev-vdW-DF2": {"apart": {"Cu(iPr-amd)*": "Cu to 6 Cu; N to 2 Cu"}, "along_the_path": {"before": {"eV_against_the_top_on_the_structures_mesh": -1.12, "parting_C10–H12_Å": 1.11, "bonded": "Cu to 6 Cu; N to 1 Cu (×2)"}, "top": {"eV_against_the_top_on_the_structures_mesh": 0.0, "parting_C10–H12_Å": 1.76, "bonded": "Cu to 6 Cu; N to 1 Cu (×2); C to 1 Cu; H to 2 Cu"}, "after": {"eV_against_the_top_on_the_structures_mesh": -0.69, "parting_C10–H12_Å": 2.92, "bonded": "Cu to 6 Cu; N to 2 Cu; C to 2 Cu; H to 3 Cu; N to 1 Cu"}}, "at_the_top": {"bonds_to_the_slab_Å": {"Cu1–Cu(l)": [2.46, 2.51, 2.53, 2.6, 2.63, 2.67], "N7–Cu(l)": [2.01], "C10–Cu(l)": [2.09], "H12–Cu(l)": [1.6, 1.79], "N18–Cu(l)": [2.18]}, "own_bonds_Å": {"C2–C6": 1.52, "C6–N7": 1.34, "N7–C8": 1.5, "C8–C10": 1.53, "C8–C14": 1.53, "Cu1–N18": 2.03, "C6–N18": 1.37, "N18–C19": 1.5, "C19–C21": 1.53, "C19–C25": 1.53}, "bader_charge_e": -0.52, "bader_charges_e": {"Cu1": 0.2, "C2": 0.01, "C6": 0.94, "N7": -1.09, "C8": 0.33, "C10": -0.18, "C14": -0.0, "N18": -1.08, "C19": 0.33, "C21": 0.01, "C25": 0.0}, "work_function_eV": {"the_layer_alone": 4.74, "with_it": 3.88}, "wavenumbers_cm-1": "881i 49 55 83 87 109 119 121 140 146 153 169 191 202 219 236 247 258 280 322 358 392 403 437 463 505 542 559 578 636 757 791 805 869 898 905 917 941 989 998 1006 1016 1065 1092 1113 1117 1153 1163 1273 1290 1295 1311 1331 1333 1345 1351 1354 1357 1387 1403 1407 1413 1420 1426 1429 1433 1451 1461 2850 2897 2913 2921 2941 2944 2954 2969 2978 2981 2999 3006 3008 3010 3037 3072", "structure_Å": "Cu1 0.00 0.00 2.64; C2 -2.50 1.34 5.98; H3 -1.98 2.28 6.18; H4 -2.33 0.67 6.85; H5 -3.57 1.55 5.94; C6 -2.03 0.70 4.69; N7 -2.84 -0.14 4.03; C8 -4.08 -0.61 4.72; H9 -3.91 -0.52 5.80; C10 -4.31 -2.11 4.50; H11 -3.56 -2.71 5.03; H12 -3.30 -2.47 3.10; H13 -5.31 -2.41 4.84; C14 -5.32 0.22 4.36; H15 -5.14 1.30 4.48; H16 -6.17 -0.07 5.00; H17 -5.62 0.04 3.32; N18 -0.79 1.02 4.21; C19 0.20 1.52 5.23; H20 -0.17 1.24 6.22; C21 1.54 0.81 5.06; H22 1.43 -0.28 5.09; H23 2.00 1.09 4.09; H24 2.23 1.12 5.86; C25 0.39 3.04 5.20; H26 0.89 3.34 4.26; H27 1.03 3.36 6.03; H28 -0.56 3.59 5.25; Cu(l) -1.10 2.36 2.52; Cu(l) -2.36 -1.14 2.35; Cu(l) -1.19 0.58 0.56; Cu(l) -0.36 -2.06 1.24; Cu(l) 1.21 1.93 1.23; Cu(l) 1.65 -0.51 0.79; Cu(l) -4.77 -2.81 2.58"}}, "doubts": ["Some of these results are doubtful; see the notes after them."], "notes_on_the_results": {"doubts": ["Cu(iPr-amd)* moves distant atoms of the slab or the layer by up to 0.96 Å, so its energy may include a change of the face itself.", "The top moves distant atoms of the slab or the layer by up to 1.16 Å, so its energy may include a change of the face itself.", "The layer itself may not last. In rev-vdW-DF2 a structure of it in which one of the slab's atoms left its site lay 0.98 eV lower, and was set aside."]}, "run_times": ["a search for a fragment's layers with the learned potential PET-MAD (153 atoms): 6,309 s on 16 vCPUs (AMD EPYC).", "anneals by molecular dynamics, and relaxations with a learned potential, and not DFT (150 atoms): 49 s on one shared H100.", "relaxations with a learned potential, and not DFT (150 atoms): 2 s on one shared H100.", "rev-vdW-DF2 relaxation of a slab in our DFT code, 5 runs (150 atoms): 171 to 1,062 s each on 16 vCPUs (AMD EPYC, Intel Xeon).", "a run of our DFT code that needed more memory, 4 runs (150 to 178 atoms): 396 to 1,385 s each on 16 vCPUs (AMD EPYC, Intel Xeon).", "rev-vdW-DF2 single point on a slab in our DFT code, with a search for lower electronic states, 4 runs (150 to 178 atoms): 396 to 757 s each on 32 vCPUs (Intel Xeon).", "a search for a fragment's poses with the learned potential PET-MAD (178 atoms): 4,313 s on 16 vCPUs (Intel Xeon).", "a search for a step's saddles with the learned potential PET-MAD (178 atoms): 3,829 s on 16 vCPUs (Intel Xeon).", "rev-vdW-DF2 search for a saddle and its ends in our DFT code, with the learned potential PET-MAD choosing the steps (178 atoms): 3,667 s on 16 vCPUs (AMD EPYC).", "r²SCAN+rVV10 single point on a slab in our DFT code, with a search for lower electronic states, 3 runs (150 to 178 atoms): 302 to 424 s each on 16 vCPUs (AMD EPYC, Intel Xeon).", "optB88-vdW single point on a slab in our DFT code, with a search for lower electronic states, 3 runs (150 to 178 atoms): 123 to 452 s each on 16 vCPUs (AMD EPYC, Intel Xeon).", "RPBE single point on a slab in our DFT code, with a search for lower electronic states, 3 runs (150 to 178 atoms): 112 to 159 s each on 16 vCPUs (AMD EPYC, Intel Xeon).", "rev-vdW-DF2 single point on a slab in our DFT code, with a search for lower electronic states, 2 runs (150 atoms): 130 to 223 s each on 16 vCPUs (Intel Xeon).", "rev-vdW-DF2 force constants of an adsorbate by finite differences in our DFT code, 5 runs (178 atoms): 1,496 to 4,456 s each on 16 vCPUs (AMD EPYC, Intel Xeon)."]}